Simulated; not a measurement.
{"formula": "CoRhIrPt", "space_group": "P4mm", "property": "plasma frequency and Fermi velocity", "method": {"name": "r²SCAN", "program": "The DFT code and BoltzTraP2 26.3.1", "known_error": "In our tests on 28 metals, its plasma frequencies missed the measured ones by 13% in the median and were mostly too high, most of all in the magnets Fe and FeSn, at 1.7 and 2.6 times the measured."}, "notes": ["BoltzTraP2 interpolated the bands from 1143 irreducible k-points. The sums over the Fermi surface are at 300 K, without spin–orbit coupling. The plasma frequency is Drude's, unscreened. All electrons are taken to have one mean free path λ, which isn't calculated. Correlations that make electrons heavier are left out.", "These are the figures of the magnetic order that is given, and can change much with that order.", "The remaining notes are on the crystal's structure and ground state.", "r²SCAN puts the magnetic metals Cr, Fe and Co too low in energy beside many of their compounds, so one that has been made can seem unstable, most of all where that element is among its competing phases.", "r²SCAN can give a metal moments that are too large, or that the real one lacks, and can choose the wrong order."], "structure": {"cell": {"a": 2.693, "c": 7.506}, "sites": [["Co", "1a", 0, 0, 0], ["Rh", "1a", 0, 0, 0.4849], ["Ir", "1b", 0.5, 0.5, 0.235], ["Pt", "1b", 0.5, 0.5, 0.756]], "relaxed_in": "r²SCAN", "starting_structure": "a calculated one from the Alexandria database"}, "values": {"plasma_frequency_eV": 5.51, "rms_fermi_velocity_1e5_m_per_s": 3.96, "resistivity_times_mean_free_path_1e-16_ohm_m2": 7.03, "lowest_plasma_frequency_eV": 2.95, "highest_plasma_frequency_eV": 6.41, "resistivity_times_mean_free_path_along_best_axis_1e-16_ohm_m2": 5.23, "resistivity_times_mean_free_path_along_worst_axis_1e-16_ohm_m2": 22.6}, "ground_state": {"method": "r²SCAN", "program": "dft", "energy_above_hull_meV_per_atom": 51, "magnetic_order": "antiferromagnetic"}, "notes_on_the_results": {"notes": ["The plasma frequency is 6.41 eV in the ab plane and 2.95 along c, with a root mean square of 5.51. On their own k-mesh, these sums have 1.01 states per eV and atom at the Fermi level.", "The resistivity times λ is 5.23 × 10⁻¹⁶ Ω m² in the ab plane and 22.6 along c, with a harmonic mean of 7.03."]}, "run_times": {"this_property": ["r²SCAN single point with band energies, 9 runs (8 atoms, 1,944 k-points, spin-polarised): from 32 s (bands at 84 k-points) to 47 s (bands at 381 k-points) on 16 vCPUs (AMD EPYC), summing to 6.3 min.", "BoltzTraP2, band interpolation and Boltzmann transport, 4 runs (8 atoms, 32 bands): from 20 s (84 irreducible k-points) to 42 s (1,143 irreducible k-points) on 4 vCPUs (AMD EPYC), summing to 1.8 min.", "Together these used 1.8 vCPU-hours."]}}